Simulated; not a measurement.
{"formula": "Ca2Au3Ga4", "space_group": "Cmce", "property": "orbital make-up of the electronic states", "method": {"name": "r²SCAN, with Löwdin's projections of the states", "program": "our DFT code", "known_error": "In our tests on 61 crystals, our DFT code and VASP agreed within 0.05 eV on a centre and 1 point on a share nine times in ten, but another choice of orbitals often changes a share by 10 to 60% of itself, and typically moves a centre by 0.1 eV, or by 0.3 for an early metal's d and 0.7 for a metal's p."}, "notes": ["Our DFT code projects the states on free atoms' orbitals, made orthogonal by Löwdin's method, and our own script averages over energy, so counts and shares are approximate.", "A shell's centre is the mean energy of the middle 80% of its filled states, over all its element's atoms, and its marks are the means around their 10% and 90% points. Its count includes its share of the bonds, so a formally empty shell has one too.", "Energies are from the Fermi level, and states are counted down to −12 eV, or −17 for Ga 4s and Ga 4p. A shell may have gaps between its marks, so its centre is a mean and needn't be a level. Weight in a distant band can pull a mark far out, and the centre too.", "Densities of states are of both spins, and are converged to about 5%, except beside narrow peaks and in dips. Those at the Fermi level are averaged over about 0.1 eV, so beside a steep edge they take in its tail.", "The rest of the states lies in shells that aren't named, such as most elements' outer s, or in no orbital, as between the atoms. Most metals' empty p shells aren't projected on, so their neighbours' counts and shares take in part of that weight.", "The empty d shell of Ca is projected on for the shares, and not for the counts.", "The d shell of Ca is wide enough to take in part of the neighbours' states, so its weight at the Fermi level can be too high.", "These states are calculated without spin–orbit coupling, which would split Au 5d."], "structure": {"cell": {"a": 5.823, "b": 15.615, "c": 7.787}, "sites": [["Ca", "8f", 0, 0.1067, 0.4047], ["Au", "4a", 0, 0, 0], ["Au", "8e", 0.25, 0.2677, 0.25], ["Ga", "8e", 0.25, 0.4353, 0.25], ["Ga", "8f", 0, 0.1782, 0.0164]], "relaxed_in": "r²SCAN", "starting_structure": "a calculated one from the Alexandria database"}, "values": {"filled_shells": {"Au 5d": {"electrons_per_atom": 9.6, "centre_eV": -5.24, "lower_mark_eV": -6.5, "upper_mark_eV": -3.8}, "Ga 4s": {"electrons_per_atom": 1.4, "centre_eV": -6.3, "lower_mark_eV": -9.4, "upper_mark_eV": -1.7}, "Ga 4p": {"electrons_per_atom": 2.5, "centre_eV": -3.16, "lower_mark_eV": -7.4, "upper_mark_eV": -0.4}}, "states_at_the_fermi_level_per_eV_per_atom": 0.4, "mean_states_per_eV_per_atom_in_ranges_from_the_fermi_level": {"−1.5 to 0 eV": 0.4, "−0.3 to 0 eV": 0.4, "0 to 0.3 eV": 0.4, "0 to 1.5 eV": 0.37}, "shares_at_the_fermi_level_percent": {"Ga 4p": 51, "Ca 3d": 24, "Au 5d": 8, "Ga 4s": 7, "the rest": 10}, "states_at_the_fermi_level_per_eV_per_atom_of_its_element": {"Ca 3d": 0.43, "Au 5d": 0.098, "Ga 4s": 0.062, "Ga 4p": 0.46}}, "ground_state": {"method": "r²SCAN", "program": "our DFT code", "energy_above_hull_meV_per_atom": 85, "magnetic_order": "none"}, "notes_on_the_results": {"notes": ["Within 1.5 eV of the Fermi level the density of states, per eV and atom and averaged over about 0.1 eV, is highest (0.45) at −0.70 eV. Within 1.5 eV of the Fermi level it is lowest (0.31) at +1.30 eV."]}, "run_times": {"this_property": ["Our DFT code, r²SCAN single point with density of states, 2 runs (18 atoms, 245 k-points, 1,296-point k-mesh for the density of states): 2.5 to 2.6 min each on 16 vCPUs (Intel Xeon).", "Of these, the runs added for the analysis of the shells (methods run: r²SCAN) used 40 vCPU-minutes.", "Of these, the runs added for the analysis of the Fermi level (methods run: r²SCAN) used 42 vCPU-minutes.", "A calculation may also rest on runs that weren't added for it."]}}